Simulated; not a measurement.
{"formula": "Na2SnGeP2", "space_group": "P3m1", "property": "electric field gradients and quadrupole couplings", "method": {"name": "r²SCAN+rVV10", "program": "dft", "known_error": "In our tests on 74 crystals, 83 quadrupole couplings of various elements lay typically 10% from the measured ones, and within 25% four times in five, though small ones can be far off."}, "notes": ["The gradients are for atoms at rest. Vzz is the tensor's principal value of largest size. A coupling is the size of eQVzz/h, for the isotope's tabulated quadrupole moment Q (Stone, IAEA, INDC(NDS)-0833, 2021). A site's number counts its element's sites in the structure's order.", "Spin–orbit coupling is left out, which can move the gradients at and beside Sn. In our tests it moved some heavy elements' by next to nothing, and Bi's in Bi₂Se₃ by over half."], "caution": "The crystal's structure or ground state is in some doubt; see the notes after the results.", "values": {"sites": {"Na1": {"Vzz_1e21_V_per_m2": -0.14, "asymmetry": 0.0, "Vzz_axis": "along c", "isotope": "23Na", "quadrupole_coupling_size_MHz": 0.351, "highest_NQR_line_MHz": 0.175}, "Na2": {"Vzz_1e21_V_per_m2": -0.084, "asymmetry": 0.0, "Vzz_axis": "along c", "isotope": "23Na", "quadrupole_coupling_size_MHz": 0.212, "highest_NQR_line_MHz": 0.106}, "Sn": {"Vzz_1e21_V_per_m2": -17.0, "asymmetry": 0.0}, "Ge": {"Vzz_1e21_V_per_m2": -10.7, "asymmetry": 0.0, "isotope": "73Ge", "quadrupole_coupling_size_MHz": 50.6, "highest_NQR_line_MHz": 8.43}, "P1": {"Vzz_1e21_V_per_m2": -4.8, "asymmetry": 0.0}, "P2": {"Vzz_1e21_V_per_m2": -1.11, "asymmetry": 0.0}}}, "structure": {"cell": {"a": 3.763, "c": 11.351}, "sites": [["Na", "1a", 0, 0, 0], ["Na", "1b", "1/3", "2/3", 0.4814], ["Sn", "1c", "2/3", "1/3", 0.7081], ["Ge", "1c", "2/3", "1/3", 0.2032], ["P", "1a", 0, 0, 0.3042], ["P", "1b", "1/3", "2/3", 0.8265]], "relaxed_in": "r²SCAN+rVV10", "starting_structure": "a calculated one from the Open Quantum Materials Database"}, "ground_state": {"method": "r²SCAN+rVV10", "program": "dft", "energy_above_hull_meV_per_atom": 20, "magnetic_order": "none"}, "notes_on_the_results": {"notes": ["The remaining notes are on the crystal's structure and ground state.", "At its size, the gap in r²SCAN+rVV10 is typically 20 to 40% too narrow, by our tests, and can be under half the real one."]}, "run_times": {"this_property": ["r²SCAN+rVV10 single point with electric field gradients (6 atoms, 400 k-points): 18 s on 4 vCPUs (Intel Xeon)."]}}